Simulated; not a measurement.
{"formula": "ZrNiSn", "space_group": "F-43m", "property": "the gap in a hybrid made for molecules, with unscreened exchange at long range", "method": {"name": "a long-range corrected hybrid, starting from the crystal as relaxed in r²SCAN", "program": "dft", "settings": {"hybrid": "CAM-B3LYP"}, "run_in": "CAM-B3LYP", "as_run": ["The DFT code calculated the crystal as relaxed in r²SCAN, with no atom moved, in CAM-B3LYP, which has 19% exact exchange at short range and 65% at long range, with parameters fitted to molecules."], "in_general": "CAM-B3LYP (Yanai et al., 2004) and LC-ωPBE (Vydrov and Scuseria, 2006) lack a crystal's screening. Spin–orbit coupling and zero-point motion are left out. Allowing for those, in our tests CAM-B3LYP's gaps were 1 to 3 eV too wide in semiconductors and main-group oxides, and LC-ωPBE's 4 to 5, reaching 5 and 7 with partly filled d shells. CAM-B3LYP was within about 1 eV in alkali halides and alkaline-earth fluorides. The DFT code gives the levels and the moments. Our own scripts find the band edges, taking levels between the k-mesh's points from a like hybrid of shorter range."}, "notes": ["The DFT code calculated the crystal as relaxed in r²SCAN, with no atom moved, in CAM-B3LYP, which has 19% exact exchange at short range and 65% at long range, with parameters fitted to molecules."], "values": {"band_gap_by_CAM-B3LYP_in_eV": 2.6}, "structure": {"cell": {"a": 6.114}, "sites": [["Zr", "4a", 0, 0, 0], ["Ni", "4c", 0.25, 0.25, 0.25], ["Sn", "4b", 0.5, 0.5, 0.5]], "relaxed_in": "r²SCAN", "starting_structure": "a calculated one from the Materials Project"}, "notes_on_the_results": {"notes": ["Band gap (CAM-B3LYP): 2.60 eV, indirect, from Γ to X. The least direct gap is 3.50 eV, at X. r²SCAN's own gap is 0.61 eV, and its least direct gap is 1.16 eV."]}, "run_times": {"this_calculation": ["CAM-B3LYP single point (3 atoms, 7×7×7 k-mesh): 8 s on 16 vCPUs (AMD EPYC).", "The DFT code, double-range-separated hybrid single point with band energies (3 atoms, 7×7×7 k-mesh, bands at 2 k-points): 37 s on 16 vCPUs (AMD EPYC).", "Together these used 12 vCPU-minutes."]}}